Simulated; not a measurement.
{"defect": "interstitial H", "place": "3.6 Å inside the electrode from interface 2", "stack": "monoclinic ZrO₂(010) between TiN(001) electrodes", "series": ["Interstitial H, in a stack of monoclinic ZrO₂(010) between TiN(001) electrodes, by its depth", "Interstitial H inside the electrode, for monoclinic ZrO₂ between electrodes, by the electrode"], "model": "The clean cell has 288 atoms and an area of 108 Å², with sides of 10.7 and 10.8 Å. It repeats the electrode and the oxide with no vacuum, so it's a shorted capacitor with two interfaces, whose outer planes of metal are 21.6 Å apart. The electrode is 5 atomic planes of rock-salt TiN(001). It's strained by +3.3% and −2.3% in the plane, to fit the oxide, which has r²SCAN's lattice. The oxide has its exact formula, with no further oxygen for the electrode. From interface 1 to 2, its planes of 8 cations have 12, 12, 16, 16, 16, 16, 13 and 11 O atoms before, between and after them. The electrode has drawn O outwards, so that the oxide's outer layers are rebuilt and have O vacancies of their own. The learned potential PET-MAD annealed its faces from 2200 K, with springs that kept the electrode whole and the layers from mixing. r²SCAN took the lowest of 3 such stacks, tried 14 local disturbances on it (none of the last round lowered it by over 0.06 eV), and relaxed its atoms and period. It is one model, and a real interface has many structures. This stack's scavenging energies on an inner site of N are for the electrode's middle plane. ", "method": "Plane-wave PAW DFT, with waves that fade out about a cutoff of 510 eV and end at 561, a shifted 2×2×1 k-mesh and 0.2 eV of Gaussian smearing, extrapolated to none. The meta-GGA r²SCAN relaxed all the atoms. The screened hybrid HSE06, the meta-GGA LAK and the GGA PBEsol are single points on its structures. Each functional's last run had a search for lower electronic states, and a free spin unless a note says otherwise. A hybrid gives the oxide the widest gap of these, and is the least suited to the metal. The learned potential PET-MAD tried it in 14 voids of this region, and relaxed 26 more starts around the best. r²SCAN relaxed 5 of the resulting forms. Before r²SCAN's lowest form was chosen, another learned potential relaxed 64 distortions of the best so far, and r²SCAN relaxed 3 of the new forms that it gave. The lattice is the clean stack's. Every formation energy includes r²SCAN's step to a 4×4×1 mesh, which is −0.02 eV. The oxide's band edges are its bulk's in the same functional, lined up by the potential at its inner atoms. The cell is neutral, so any charge on the defect comes from the electrodes, whose Fermi level sets it. Every value is for this cell's 9.2 × 10¹³ defects per cm², with no correction to a lone defect. Inside the oxide that density favours smaller charges, lowers a positive defect's levels and raises a negative one's. No value has vibrations or temperature.", "known_errors": "Against 10 measured barriers for electrons, in stacks with stoichiometric interfaces, HSE06 was 1.34 eV off on average (42% of their size), mostly too low. That failed our check, as it did no better between like cases than predicting no change. Against 8 measured barriers for electrons, in stacks with oxidised interfaces, HSE06 was 0.80 eV off on average (25% of their size), mostly too low. That failed our check, as it did no better between like cases than predicting no change. A defect's shift of the barrier had the measured sign in 9 of 9 cases in HSE06, as a median over sites, though 7 of those medians were under 0.1 eV. No formation energy or size of a shift was checked. Where this model's barriers differ from a real gate's, a defect inside the oxide can take another charge there, and its energy differs by about its charge times that. In r²SCAN, doubling the cell's area (at one k-point) lowered the formation energies of charged defects inside the oxide by 0.07 to 0.21 eV in HfO₂ (four cases, averaging 3.5% of their mean size) and by 0.4 to 0.5 eV in SiO₂ (three, 23%). It moved two in amorphous Al₂O₃ by −0.1 and +0.7 eV, the second of which had rebuilt the small cell's glass, and two at an interface by up to 0.06 eV. A harder search, from other random starts, agreed within 0.02 eV in 22 of 23 sampled cases, and lowered one O vacancy in a glass by 1.4 eV (23%). Both used only PET-MAD. Further starts from another learned potential lowered 5 of 50 cases by over 0.1 eV, by a median of 0.4 eV (19%) and up to 4.8, and the method says whether this case had those. No search annealed, so a lower form can still be missed, above all in a glass.", "notes": ["In LAK and PBEsol the oxide's inner atoms hold a little charge at the Fermi level, in the tails of the electrode's states or in states of their own.", "The defect's forces on r²SCAN's structure reach 0.7 eV/Å in PBEsol, so a relaxation of its own would lower that energy."], "conventions": "A formation energy exchanges atoms with H₂ molecules. Edges and peaks count from the Fermi level, and the near atoms' places from the defect, with z rising through the oxide from interface 1 to 2. The barrier runs from the Fermi level to the oxide's conduction edge. The bands' shift fades towards a far electrode because the two are shorted. The barrier's shift follows that of the bands back to the nearer interface, and a positive one raises the electrode's effective work function.", "formation_energy_eV": {"HSE06": 2.26, "LAK": 2.37, "r²SCAN": 2.23, "PBEsol": 1.89}, "shift_of_that_barrier_eV": {"HSE06": 0.03, "LAK": 0.03, "r²SCAN": 0.03, "PBEsol": 0.02}, "agreement_of_the_functionals": {"formation_energy": "the same sign in all, with a spread of 0.48 eV, or 22% of its mean size", "shift_of_the_barrier": "within 0.02 eV of zero in some, with a spread of 0.01 eV"}, "relaxed_structure": {"r²SCAN": {"bonds_angstrom": {"H289": {"N68": 1.04, "Ti70": 1.95, "Ti66": 1.95, "Ti47": 1.97}}, "largest_move_of_a_host_atom_angstrom": {"within 5 Å": 0.2, "beyond": 0.03}, "near_atoms_angstrom": {"H289": [0.0, 0.0, 0.0], "N68": [-0.69, -0.52, 0.57], "Ti70": [-0.39, 1.8, 0.65], "Ti66": [1.54, -1.02, 0.62], "Ti47": [-0.72, -0.56, -1.74], "N54": [1.7, 1.18, 0.58], "N40": [-0.37, 1.59, -1.54], "N34": [1.38, -0.94, -1.53], "Ti39": [1.68, 1.19, -1.51], "Ti71": [-2.78, -0.07, 0.59], "Ti95": [-0.67, -0.49, 2.73], "Ti67": [-0.99, -2.67, 0.58], "N41": [-2.75, -0.09, -1.55], "N88": [1.63, 2.71], "N82": [1.41, -0.94, 2.7], "N35": [-0.99, -2.65, -1.55], "N59": [-2.43, 2.05, 0.6]}}}, "other_minima_without_the_electronic_search": {"r²SCAN": [{"eV_higher": 0.05, "bonded_to": "three Ti and one N"}, {"eV_higher": 0.08, "bonded_to": "three Ti and one N"}, {"eV_higher": 0.12, "bonded_to": "four Ti"}, {"eV_higher": 0.16, "bonded_to": "four Ti"}]}, "electrons": {"HSE06": {"oxide_edges_nearest_the_defect_in_the_clean_stack_eV": {"valence": -4.67}, "bader_charges": {"H289": 0.22, "N68": -1.67, "Ti70": 1.82, "Ti66": 1.82, "Ti47": 1.77}, "their_changes_from_the_clean_stack": {"N68": 0.2, "Ti70": -0.06, "Ti66": -0.06, "Ti47": -0.07}, "spin_on_the_near_atoms_muB": 0.04, "shift_of_the_oxide's_bands_eV_by_distance_from_that_interface": {"5 Å": 0.02, "8 Å": 0.02, "11 Å": 0.01, "14 Å": 0.0, "17 Å": -0.01}}, "LAK": {"oxide_edges_nearest_the_defect_in_the_clean_stack_eV": {"valence": -3.91}, "bader_charges": {"H289": 0.2, "N68": -1.66, "Ti70": 1.85, "Ti66": 1.85, "Ti47": 1.8}, "their_changes_from_the_clean_stack": {"N68": 0.24, "Ti70": -0.05, "Ti66": -0.05, "Ti47": -0.07}, "spin_on_the_near_atoms_muB": 0.0, "shift_of_the_oxide's_bands_eV_by_distance_from_that_interface": {"5 Å": 0.01, "8 Å": 0.01, "11 Å": 0.0, "14 Å": -0.01, "17 Å": -0.01}}, "r²SCAN": {"oxide_edges_nearest_the_defect_in_the_clean_stack_eV": {"valence": -3.8}, "bader_charges": {"H289": 0.21, "N68": -1.63, "Ti70": 1.78, "Ti66": 1.78, "Ti47": 1.74}, "their_changes_from_the_clean_stack": {"N68": 0.2, "Ti70": -0.05, "Ti66": -0.05, "Ti47": -0.06}, "spin_on_the_near_atoms_muB": 0.0, "shift_of_the_oxide's_bands_eV_by_distance_from_that_interface": {"5 Å": 0.01, "8 Å": 0.01, "11 Å": 0.0, "14 Å": -0.01, "17 Å": -0.01}}, "PBEsol": {"oxide_edges_nearest_the_defect_in_the_clean_stack_eV": {"valence": -3.31}, "bader_charges": {"H289": 0.23, "N68": -1.58, "Ti70": 1.68, "Ti66": 1.68, "Ti47": 1.65}, "their_changes_from_the_clean_stack": {"N68": 0.15, "Ti70": -0.05, "Ti66": -0.05, "Ti47": -0.06}, "spin_on_the_near_atoms_muB": 0.0, "shift_of_the_oxide's_bands_eV_by_distance_from_that_interface": {"5 Å": 0.01, "8 Å": 0.01, "11 Å": 0.0, "14 Å": -0.01, "17 Å": -0.01}}}, "run_times": ["survey of an interstitial's places with the learned potential PET-MAD (289 atoms): 44 s on 16 vCPUs (Intel Xeon).", "search of the defect's forms with the learned potential PET-MAD (289 atoms): 191 s on 16 vCPUs (Intel Xeon).", "relaxation with r²SCAN (288 atoms): 156 s on 16 vCPUs (AMD EPYC).", "single point with r²SCAN, 5 runs (288 to 289 atoms): 542 to 1,585 s each on 32 vCPUs (AMD EPYC, AMD EPYC 9755, Intel Xeon).", "relaxation with r²SCAN, 9 runs (288 to 289 atoms): 339 to 1,135 s each on 32 vCPUs (AMD EPYC, AMD EPYC 9755, Intel Xeon).", "relaxations with a learned potential, and not DFT (289 atoms): 11 s on one shared H100.", "single point with HSE06 (288 atoms): 288 s on one H200.", "run in the DFT code that needed a larger machine (289 atoms): 2,539 s on 60 vCPUs (Intel Xeon).", "single point with HSE06 (289 atoms): 291 s on one H100.", "single point with LAK, 2 runs (288 to 289 atoms): 827 to 1,986 s each on 32 vCPUs (AMD EPYC, AMD EPYC 9755).", "single point with PBEsol, 2 runs (288 to 289 atoms): 513 to 2,082 s each on 32 vCPUs (AMD EPYC, AMD EPYC 9755)."]}